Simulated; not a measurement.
{"formula": "SrIr3Ge7", "space_group": "R-3c", "property": "relaxed structure and formation energy", "method": {"name": "r²SCAN", "program": "our DFT code", "known_error": "On alloys and other crystals with few anions or none in our tests, it missed measured formation enthalpies by 0.05 eV per atom and volumes by 1.5% on average. Its competing phases and elements may have used any of our builds. Put on one zero, their energies agreed within 0.13 meV per atom in nine of ten, but about one magnetic run in fifty ended in another state."}, "notes": ["A learned potential took the relaxation's first steps, and DFT finished it. No distortion of lower symmetry was looked for, except any that an order of spins or orbitals brings, so the crystal may be unstable against one.", "The values with spin–orbit coupling rest on a further run, with no atom moved. All the others leave it out. In our tests on six compounds, our DFT code and VASP differed by 0.01 eV per atom on average in the coupling's effect on the formation energy.", "The hull is built from a list of measured and predicted phases of these elements, in the same method. Most of those were relaxed by a learned potential and then loosely by DFT, which in a few left the potential's cell as it was.", "In our tests the cohesive energies of 22 transition metals missed by 0.4 eV per atom on average, and a compound carries its elements' errors in proportion.", "The states at the Fermi level are averaged over about 0.1 eV.", "A label such as Ge1 counts that element's sites, in the structure's order.", "The formation energy is relative to fcc Sr (ferromagnetic in r²SCAN, unlike the real metal; the moments lower that metal by about 8 meV per Sr atom), fcc Ir and diamond Ge.", "Our list of phases has no other structure of this formula, so none was compared."], "values": {"formation_energy_eV_per_atom": -0.402, "energy_above_hull_meV_per_atom": 5, "cohesive_energy_eV_per_atom": 4.98, "band_gap_eV": 0.0, "states_at_fermi_level_per_eV_per_atom": 0.29, "unenhanced_sommerfeld_coefficient_mJ_per_K2_per_mol_of_atoms": 0.67, "density_g_per_cm3": 10.25, "volume_Å3_per_atom": 17.28, "magnetic_order": "none", "formation_energy_with_spin_orbit_eV_per_atom": -0.392, "band_gap_with_spin_orbit_eV": 0.0, "states_at_fermi_level_with_spin_orbit_per_eV_per_atom": 0.29, "dimensions_of_bonding": 3, "is_polar": false, "nearest_neighbours_Å": {"Ir–Ge": 2.51, "Sr–Ir": 3.23}, "neighbours": {"Sr": "6 Ir at 3.23 Å and 12 Ge (6 at 3.27 and 6 at 3.30 Å)", "Ir": "7 Ge at 2.51 to 2.64 Å and 2 Sr at 3.23 Å", "Ge1": "3 Ir at 2.51 Å and 6 Ge at 2.86 Å", "Ge2": "3 Ir (1 at 2.55, 1 at 2.58 and 1 at 2.64 Å), 5 Ge at 2.76 to 2.90 Å and 2 Sr at 3.27 and 3.30 Å"}, "lowest_mixture_of_other_formulas": [{"formula": "SrIrGe3", "space_group": "I4mm", "share_of_atoms": 0.455, "formation_energy_eV_per_atom": -0.576, "structure_is_from": "the Materials Project"}, {"formula": "Ir4Ge5", "space_group": "P-4c2", "share_of_atoms": 0.409, "formation_energy_eV_per_atom": -0.355, "structure_is_from": "the Materials Project"}, {"formula": "Ge", "share_of_atoms": 0.136}], "energy_above_that_mixture_meV_per_atom": 5}, "structure": {"cell": {"a": 7.937, "c": 20.9}, "sites": [["Sr", "6b", 0, 0, 0], ["Ir", "18e", 0.3166, 0, 0.25], ["Ge", "6a", 0, 0, 0.25], ["Ge", "36f", 0.0141, 0.2077, 0.1364]], "relaxed_in": "r²SCAN", "before_relaxation": {"source": "a calculated one from the Alexandria database", "space_group": "R-3c", "cell": {"a": 8.001, "c": 21.134}, "sites": [["Sr", "6b", 0, 0, 0], ["Ir", "18e", 0.3166, 0, 0.25], ["Ge", "6a", 0, 0, 0.25], ["Ge", "36f", 0.0139, 0.2087, 0.1364]]}}, "notes_on_the_results": {"notes": ["The relaxed crystal is itself among the listed phases, one from Alexandria.", "No moments survive from a start with parallel spins."]}, "run_times": {"relaxation_and_ground_state": ["The learned potential PET-MAD, first guess at the structure, which DFT may not use (22 atoms): 12 s on 4 vCPUs (AMD EPYC).", "Our DFT code, r²SCAN single point, 2 runs (22 atoms): 18 s (108 k-points, light settings) and 21 s (3×3×3 k-mesh, spin-polarised) on 4 vCPUs (Intel Xeon).", "Our DFT code, r²SCAN single point, 2 runs (22 atoms): 15 s (108 k-points, spin-polarised, light settings) and 48 s (320 k-points) on 16 vCPUs (Intel Xeon).", "Our DFT code, r²SCAN relaxation (22 atoms, 5×5×5 k-mesh, 6 steps): 40 s on 16 vCPUs (Intel Xeon).", "Our DFT code, r²SCAN single point with band energies (22 atoms, 5×5×5 k-mesh, bands at 90 k-points): 31 s on 16 vCPUs (Intel Xeon).", "Our DFT code, r²SCAN single point with density of states (22 atoms, 4×4×4 k-mesh, 8×8×8 k-mesh for the density of states): 18 s on 16 vCPUs (Intel Xeon).", "Our DFT code, r²SCAN+SOC single point with density of states (22 atoms, 4×4×4 k-mesh, 8×8×8 k-mesh for the density of states): 91 s on 16 vCPUs (Intel Xeon).", "Together these used 68 vCPU-minutes."]}}